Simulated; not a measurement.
{"formula": "Dy2CoGa8", "space_group": "P4/mmm", "property": "electric field gradients and quadrupole couplings", "method": {"name": "r²SCAN", "program": "our DFT code", "known_error": "In our tests on 74 crystals, 83 quadrupole couplings of various elements lay typically 10% from the measured ones, and within 25% four times in five, though small ones can be far off."}, "notes": ["The gradients are for atoms at rest. Vzz is the tensor's principal value of largest size. A coupling is the size of eQVzz/h, for the isotope's tabulated quadrupole moment Q (Stone, IAEA, INDC(NDS)-0833, 2021). A site's number counts its element's sites in the structure's order.", "In our tests on five metals of lanthanides with 4f in the core, each relaxed in both codes, our DFT code's and VASP's gradients at atoms other than the lanthanide and Pt differed by up to a quarter, and small ones and their asymmetries by more.", "Any hyperfine field from the 4f moments of Dy is left out.", "The remaining notes are on the crystal's structure and ground state.", "Dy is calculated as trivalent, with its 4f electrons held in the core, so their moment and levels are left out. Its PAW file is pslibrary's, regenerated with an added f projector that was set by agreement with VASP.", "r²SCAN puts the magnetic metals Cr, Fe and Co too low in energy beside many of their compounds, so one that has been made can seem unstable, most of all where that element is among its competing phases."], "caution": "Some of these results are doubtful; see the notes after them.", "structure": {"cell": {"a": 4.195, "c": 10.99}, "sites": [["Dy", "2g", 0, 0, 0.3057], ["Co", "1a", 0, 0, 0], ["Ga", "2e", 0, 0.5, 0.5], ["Ga", "2h", 0.5, 0.5, 0.3025], ["Ga", "4i", 0, 0.5, 0.1156]], "relaxed_in": "r²SCAN", "starting_structure": "a calculated one from the Materials Project"}, "values": {"sites": {"Dy": {"Vzz_1e21_V_per_m2": null}, "Co": {"Vzz_1e21_V_per_m2": null}, "Ga1": {"Vzz_1e21_V_per_m2": 7.5, "asymmetry": 0.12, "Vzz_axis": "at right angles to c", "isotope": "69Ga", "quadrupole_coupling_size_MHz": 31.0, "highest_NQR_line_MHz": 15.5}, "Ga2": {"Vzz_1e21_V_per_m2": 6.47, "asymmetry": 0.0, "Vzz_axis": "along c", "isotope": "69Ga", "quadrupole_coupling_size_MHz": 26.7, "highest_NQR_line_MHz": 13.4}, "Ga3": {"Vzz_1e21_V_per_m2": 12.8, "asymmetry": 0.43, "Vzz_axis": "at right angles to c", "isotope": "69Ga", "quadrupole_coupling_size_MHz": 52.9, "highest_NQR_line_MHz": 27.2}}}, "ground_state": {"method": "r²SCAN", "program": "our DFT code", "energy_above_hull_meV_per_atom": 14, "magnetic_order_without_4f_moments": "none"}, "notes_on_the_results": {"notes": ["In 10²¹ V/m², Vzz comes out as −0.25 (asymmetry 0.00) at Dy. That isn't given as a value, since the 4f electrons are frozen as a round shell, which leaves out their own gradient.", "In 10²¹ V/m², Vzz comes out as −0.71 (asymmetry 0.00) at Co. That isn't given as a value, since it changes much with the k-points.", "By Löwdin's projections, Ga1's p orbital along the axis of Vzz holds 0.55 electrons, and the two across it 0.71 each on average; Ga2's p orbital along the axis of Vzz holds 0.60 electrons, and the two across it 0.72 each on average; Ga3's p orbital along the axis of Vzz holds 0.53 electrons, and the two across it 0.77 each on average. These counts move charge from anions to cations, so they compare only between sites with like neighbours, and to about 0.03 electron. In our tests such counts followed large changes of a gradient, but not always those of about 10%."]}, "run_times": {"this_property": ["Our DFT code, r²SCAN single point with electric field gradients (11 atoms, 968 k-points): 13 s on 16 vCPUs (AMD EPYC).", "Our DFT code, r²SCAN single point with electric field gradients (11 atoms, 432 k-points): 34 s on 4 vCPUs (AMD EPYC).", "Our DFT code, r²SCAN single point (11 atoms, 432 k-points): 36 s on 4 vCPUs (AMD EPYC).", "Together these used 8.1 vCPU-minutes."]}}